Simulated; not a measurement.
{"formula": "Ti4NiSi4", "space_group": "Pnma", "property": "Bader charges", "method": {"name": "r²SCAN, with Bader's analysis of the density", "program": "our DFT code", "known_error": "In our tests on over 100 crystals, our DFT code's and VASP's mean charges of an element differed by 0.01 e in the median, and by about 0.3 e at most, in perchlorates, where our DFT code's match a calculation with all the electrons."}, "notes": ["Sites are numbered by element in the order of the structure's list, and are given only where an element's atoms differ by 0.05 e or more.", "A Bader charge is not an oxidation state: in a salt it's usually smaller, and in an alloy it also counts how the atoms share the space.", "Our own script averages the atoms' charges, and gives any maximum of the density on a bond between two like atoms of a non-metal or metalloid to those atoms.", "Electrons between the atoms, as in an electride, count as an atom's unless the density has a maximum there."], "values": {"mean_charges_e": {"Ti": 1.25, "Ni": -0.77, "Si": -1.06}, "charges_of_unlike_sites_e": {"Ti1": 1.29, "Ti2": 1.29, "Ti3": 1.26, "Ti4": 1.31, "Ti5": 1.31, "Ti6": 1.33, "Ti7": 1.11, "Si1": -1.11, "Si2": -1.04, "Si3": -0.98, "Si4": -0.93, "Si5": -0.44, "Si6": -1.65, "Si7": -1.16}, "mean_basin_volumes_Å3": {"Ti": 10.3, "Ni": 12.6, "Si": 17.9}}, "structure": {"cell": {"a": 15.595, "b": 5.065, "c": 12.726}, "sites": [["Ti", "4c", 0.0373, 0.25, 0.1507], ["Ti", "4c", 0.053, 0.25, 0.5305], ["Ti", "4c", 0.0534, 0.25, 0.7637], ["Ti", "4c", 0.2098, 0.25, 0.321], ["Ti", "4c", 0.3208, 0.25, 0.9569], ["Ti", "4c", 0.3517, 0.25, 0.6817], ["Ti", "8d", 0.1343, 0.0032, 0.9573], ["Ni", "8d", 0.1844, 0.0026, 0.6584], ["Si", "4c", 0.1984, 0.25, 0.1155], ["Si", "4c", 0.2164, 0.25, 0.8062], ["Si", "4c", 0.2292, 0.25, 0.5193], ["Si", "4c", 0.3789, 0.25, 0.2894], ["Si", "4c", 0.4322, 0.25, 0.1125], ["Si", "4c", 0.4859, 0.25, 0.5552], ["Si", "8d", 0.0649, 0.5041, 0.3403]], "relaxed_in": "r²SCAN", "starting_structure": "a calculated one from the Materials Project"}, "ground_state": {"method": "r²SCAN", "program": "our DFT code", "energy_above_hull_meV_per_atom": 27, "magnetic_order": "none"}, "run_times": {"this_property": ["Our DFT code, r²SCAN single point with Bader charges (72 atoms, 96 k-points): 3.1 min on 16 vCPUs (AMD EPYC)."]}}